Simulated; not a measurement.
{"formula": "BaNb7O9", "space_group": "P4/mmm", "property": "dilute substitutional solute", "of": {"solute": "Sc"}, "method": {"name": "r²SCAN supercell, relaxed in a fixed cell and corrected for its strain", "program": "dft", "known_error": "In pure non-magnetic metals, plain r²SCAN missed 22 measured heats of solution by 0.13 eV on average and up to 0.5, 32 changes of volume by 0.6 Å³ and up to 3.8, with transition metals' the worst, and 18 bindings with a vacancy by 0.07 eV and up to 0.2, and all three heats at saturation were 0.3 to 0.7 eV too high; no compound was checked."}, "notes": ["One atom of Sc took the place of one of Nb or Ba or O in a supercell of 85 atoms that repeats every 9.4 Å, and the atoms were relaxed in the fixed cell. Each of eight unlike sites was calculated.", "An element's sites are numbered in the order in which the structure lists them."], "values": {"replaces": "Nb", "site": ["Nb", "2h", 0.5, 0.5, 0.1684], "heat_of_solution_from_its_element_eV": -2.17, "chemical_potential_of_the_replaced_atom_for_that_heat_from_its_element_eV": -0.13, "heat_of_solution_at_saturation_eV": 0.9, "change_of_volume_Å3_per_solute_atom": 2.3}, "structure": {"cell": {"a": 4.201, "c": 12.443}, "sites": [["Ba", "1a", 0, 0, 0], ["Nb", "1d", 0.5, 0.5, 0.5], ["Nb", "2h", 0.5, 0.5, 0.1684], ["Nb", "4i", 0, 0.5, 0.3285], ["O", "1c", 0.5, 0.5, 0], ["O", "2e", 0, 0.5, 0.5], ["O", "2g", 0, 0, 0.3345], ["O", "4i", 0, 0.5, 0.1608]], "relaxed_in": "r²SCAN", "starting_structure": "a measured one from the Crystallography Open Database"}, "ground_state": {"method": "r²SCAN", "program": "dft", "energy_above_hull_meV_per_atom": 0, "magnetic_order": "none"}, "notes_on_the_results": {"notes": ["Its heat of solution on Nb2 is −2.17 eV, counted from hcp Sc (space group P6_3/mmc, ferromagnetic in r²SCAN, unlike the real metal; the moments lower that metal by about 40 meV per Sc atom), so dissolving it gives off heat. That is for the growth of the host that favours the solute most, with a chemical potential, counted from the element at 0 K, of −0.13 eV for Nb, in equilibrium with solid NbO from the Materials Project and solid Ba₃Nb₁₆O₂₃ from the Materials Project. The heat would be −1.80 eV on Nb1, −1.20 eV on Nb3, −0.82 eV on Ba, 1.60 eV on O2, 1.61 eV on O3, 4.88 eV on O4 and 5.56 eV on O1, in the growth that favours each. So those differences needn't be site preferences. The Sc prefers the site of Nb2 to that of Ba by 1.35 eV where the host is grown poorest in Nb or Ba, and the site of Nb2 to that of Ba by 1.77 eV where it is poorest in O. At saturation the heat on Nb2 is 0.90 eV, with chemical potentials, counted from the elements at 0 K, of −2.94 eV for Sc and 0.00 eV for Nb, in equilibrium with elemental Nb, solid Ba₃Nb₁₆O₂₃ from the Materials Project and solid Sc₂O₃ from the Materials Project. The higher the heat at saturation, the less dissolves.", "With the Sc on Nb2, relaxing moves the nearest atoms: 5 O by 0.04 Å outwards on average. The Sc ends 0.21 Å off the site, and as nearest neighbours has 5 O at 1.96 to 2.14 Å. By the cell's stress and the host's bulk modulus, each atom of Sc would swell the crystal by 2.3 Å³, or 18% of a mean atom's volume. The Sc has next to no moment.", "On Nb1 the Sc would change the volume by +0.5 Å³, has next to no moment, and has 4 O at 2.12 Å. On Nb3 it would change the volume by +0.6 Å³, has next to no moment, and has 4 O at 2.13 Å. On Ba it would change the volume by −0.9 Å³, ends 1.03 Å off the site, has next to no moment, and has 4 O at 2.02 to 2.19 Å. On O2 it would change the volume by +7.2 Å³, ends 2.05 Å off the site, has next to no moment, and has 5 O at 2.16 Å.", "No site between the atoms was calculated. Each cell was relaxed again after the Sc had been pushed 0.3 Å off its place, so that no symmetry could hold it. That lowered the cell's energy by 1.51 eV for the lone Sc on Ba, 6.82 eV for the lone Sc on O2 and 2.41 eV for the lone Sc on O1, and the results above are for those forms. A lower form may still have been missed. Zero-point motion and the entropy of vibrations are left out."]}, "run_times": {"this_property": ["Choice of a supercell: 2 s on 16 vCPUs (AMD EPYC).", "r²SCAN single point, 24 runs: from 41 s (17 atoms, 720 k-points) to 14 min (85 atoms, 144 k-points, spin-polarised) on 16 vCPUs (AMD EPYC), summing to 92 min.", "r²SCAN single point (85 atoms, 144 k-points, spin-polarised): 9.6 min on 32 vCPUs (AMD EPYC).", "r²SCAN relaxation in a fixed cell, 31 runs (85 atoms, 18 k-points): from 46 s (4 steps) to 16 min (spin-polarised, 23 steps) on 16 vCPUs (AMD EPYC), summing to 94 min.", "Together these used 55 vCPU-hours.", "Its runs, timed or not, include those on the perfect crystal, but not any shared ones behind its elements' energies and its competing phases."]}}